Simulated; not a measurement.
{"formula": "H5As3O10", "space_group": "P-1", "property": "band gap under pressure", "method": {"name": "r²SCAN+rVV10, from cells of slightly less and more volume with the shape and atoms relaxed, at 0 K", "program": "dft", "known_error": "In our tests of r²SCAN on nine mostly stiff crystals without moments, the gap's dE/d ln V was on average 1.0 eV from the measured one and its dE/dP 7 meV per GPa, though a soft crystal's error per GPa can be many times that."}, "notes": ["Its molecules, chains or layers are only weakly bound to one another, so the modulus, and any slope per GPa, is rough.", "The remaining notes are on the crystal's structure and ground state.", "The gap in r²SCAN+rVV10 is typically 20 to 30% too narrow, by our tests."], "structure": {"cell": {"a": 4.666, "b": 5.645, "c": 7.128, "alpha": 100.49, "beta": 98.03, "gamma": 100.67}, "sites": [["H", "1a", 0, 0, 0], ["H", "2i", 0.2205, 0.6654, 0.8937], ["H", "2i", 0.439, 0.3009, 0.3293], ["As", "1f", 0.5, 0, 0.5], ["As", "2i", 0.1079, 0.2591, 0.7727], ["O", "2i", 0.0004, 0.794, 0.021], ["O", "2i", 0.1817, 0.735, 0.3979], ["O", "2i", 0.3228, 0.5515, 0.8169], ["O", "2i", 0.3341, 0.0633, 0.7229], ["O", "2i", 0.3096, 0.1986, 0.3945]], "relaxed_in": "r²SCAN+rVV10", "starting_structure": "a calculated one from the Materials Project"}, "values": {"gap_slope_with_pressure_meV_per_GPa": 40.9, "gap_slope_with_log_volume_eV": -1.14, "least_direct_gap_slope_with_log_volume_eV": -1.1, "hydrostatic_bulk_modulus_GPa": 27.9}, "ground_state": {"method": "r²SCAN+rVV10", "program": "dft", "energy_above_hull_meV_per_atom": 0, "band_gap_eV": 4.18, "magnetic_order": "none"}, "notes_on_the_results": {"notes": ["With 2% less and more volume (steps of 0.02 in ln V), and the shape and atoms relaxed, the pressure changes by +0.60 and −0.51 GPa, which is a bulk modulus of 27.9 GPa. Each 1% of volume changes a by 0.13%, b by 0.31% and c by 0.47%, and the angles too.", "The r²SCAN+rVV10 gap changes by +23 meV when squeezed and by −23 meV when stretched, so dE/d ln V is −1.14 eV and dE/dP is 40.9 meV per GPa.", "The least direct gap changes by +22 meV when squeezed and by −22 meV when stretched, so its dE/d ln V is −1.10 eV and its dE/dP is 39.4 meV per GPa."]}, "run_times": {"this_property": ["r²SCAN+rVV10 relaxation in a fixed cell, 11 runs (18 atoms, 240 k-points): from 14 s (1 step) to 38 s (7 steps) on 16 vCPUs (AMD EPYC), summing to 5.0 min.", "r²SCAN+rVV10 single point with band energies, 3 runs (18 atoms, 60 k-points, bands at 86 k-points): 7 to 10 s each on 16 vCPUs (AMD EPYC), summing to 25 s.", "Together these used 86 vCPU-minutes."]}}